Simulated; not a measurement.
{"subject": "A step of wet etching: the Si–O bond of SiF₃–OSn(OH)₃, attacked in water by HF, with 3 further water molecules", "context": "The cluster is a free molecule that stands for one site of a silicate of Sn, with no lattice to hold it. A metal starts with at most four neighbours here, fewer than it has in many solids, and so may react far more easily than its film. Its levels include its uptake of water, which is taken to be fast, so they aren't like for like with a nonmetal's. It can take up only the case's own few waters, which it shares with any second metal, so it may still have too few. The etchant is met in dilute HF. Clusters and etchants are crossed systematically, so this needn't be a workable etch, and one step's rate isn't a film's etch rate.", "cluster_smiles": "[OH][Sn]([OH])([OH])[O:2][Si:1](F)(F)F", "etchant_smiles": "[FH:3]", "numbered_atoms": "1 is the centre, 2 leaves it, and 3 or an atom like it attacks. Protons on N, O, S and halogens are free to move, so the names are of the starting forms.", "total_charge": 0, "method": {"search": "A learned potential (OrbMol-v2), with a correction for the solvent that we fitted to DFT, searched at random for the complexes, intermediates and saddles, with protons passing directly or by way of the other molecules. It kept only paths on which the named etchant breaks the named bond, though a water may bind the centre too, and which leave the cluster's other bonds whole. So an attack by another of the molecules, on another bond or on a capping group may be faster. It also left out structures with a further bridge to a metal, which can be much lower. Most of that search ran on a quicker network that we taught to copy the potential, which then refined the lowest. A second search tried more of the waters on each metal, and other ways of sharing them and their protons, at the minima and saddles of the likelier paths, and a third did so again at those that then seemed to decide the barrier. DFT converged those that seemed clearly lower, and ωB97M-V chose among them. B3LYP-D4 binds each of a metal's ligands about 10 kJ/mol more weakly than ωB97M-V. That, and its liking for H₃O⁺, were then allowed for in choosing those forms, the paths and the side wells. All structures are closed shells, so no path by way of radicals, or of the solid's own electrons and holes, was searched.", "structures_and_vibrations": "B3LYP-D4 in PySCF, in a C-PCM continuum of water with SMD's radii (but at least 2 Å for metals), then converged the lowest candidates, followed each saddle downhill to both its ends by relaxations in short steps, and gave the vibrations, by differences of its forces. Its basis is def2-SVP on H to F, and def2-TZVP on heavier atoms without the main groups' f functions, with diffuse functions on N, chalcogens and halogens. Every structure, vibration and energy here is from DFT or beyond. ", "energies": "Final energies are single points by PySCF, in the def2-TZVPD basis with density fitting, in SMD's continuum of water at 25 °C, with SMD18's radii for Br and I and at least 2 Å for each metal. Elements past Kr have def2's scalar-relativistic core potentials, and there is no other relativity, no spin–orbit coupling and no counterpoise correction. The second continuum is C-PCM, with 1.2 times the van der Waals radii (1.32 Å for H, and at least 2.4 Å for metals) and no surface tensions. The values in a vacuum are on the same structures. There most ions with two or more negative charges don't bind their last electrons, which only the basis holds in. CCSD(T) is a composite estimate of its basis limit in a vacuum, with ωB97M-V's solvation energy added: Hartree–Fock in quadruple zeta, MP2's correlation extrapolated from triple and quadruple zeta (both by PySCF), and Psi4's DLPNO-CCSD(T) less its local MP2 in triple zeta, with its normal cut-offs, but for a tight one on pairs and looser ones on triples. The bases are jun-cc-pV(n+d)Z for H, B to F and Al to Cl, cc-pwCVnZ for the d block, and aug-cc-pwCVnZ less its highest diffuse shell for the heavier p block, with core potentials from Cu on. The d block's outer cores and the heavier p block's d shells are correlated, and other cores are frozen. On 14 small reactions of ours, the local approximation was 0.014 eV (0.6% of their mean size) from canonical CCSD(T) on average, and at most 0.04 eV (3%), and bound every complex a little too weakly.", "charges_and_bond_orders": "Charges, Wiberg's bond orders (both in intrinsic atomic orbitals) and frontier levels are ωB97M-V's in SMD. Atoms are numbered by their lines in that point's own structure, and angles are in degrees.", "free_energies": "A free energy adds to each method's energy the zero-point and thermal terms of a rigid rotor and harmonic oscillator, with Grimme's free-rotor entropy for soft modes, at 1 mol/L. Each state is the lowest arrangement that was found for it, with no symmetry number or entropy of conformers, so values are for one bond. Changes of conformer and of hydrogen bonds, the moves of protons away from an intermediate's centre or within the reactants' and products' complexes, and a metal's uptake of water are all taken to be fast.", "barriers_and_rates": "The barrier is the largest rise in free energy along the path, from the separate reactants, their complex, or any intermediate that is reached before that rise's top. B3LYP-D4, with estimated thermal terms, judges which minima off the path are so reached. But where such a minimum seemed deep enough to raise the barrier, and its way in lay within about 30 kJ/mol of that top, ωB97M-V at 25 °C settles it for all methods. Every method's barrier is along the path that is lowest by ωB97M-V, which needn't be its own lowest. Rates are Eyring's, with no tunnelling or recrossing. The continuum is that of pure water at 25 °C at every temperature, which is a rough stand-in for a hot or concentrated bath, and its own entropy is counted in the energy. Bringing molecules together costs a gas's entropy here, so a barrier from the separate reactants probably grows too fast with temperature, by roughly 15 kJ/mol in 100 K, and these rates give no reliable activation energy."}, "known_errors": "These calculations missed their check against measurements, in every method. On 31 measured rates of molecules in water, ωB97M-V's barriers are 13 kJ/mol (17%) off on average, which is over a hundredfold in rate. It orders 49 of 53 clearly different pairs of molecules' rates rightly, but its differences are about as far off as the measured ones are large. Against 19 etch rates of Si, Ge and their compounds, each taken as one site's barrier, it's 27 kJ/mol (30%) off, and orders only 16 of 21 clear pairs rightly, so it doesn't predict selectivities. Its 22 activation energies are 30 kJ/mol (51%) too low on average. No molecule tested an oxidation, fluoride's attack on Si, or any bond of Si or Ge but Si–O, and nothing tested HfO₂, ZrO₂, a low-k film or any III–V compound but AlN. For Si–O bonds, ωB97M-V's barriers are 13 kJ/mol (19%) too high on average for four methylsiloxanes with H₃O⁺ and OH⁻, but 30 (30%) too low against six etch rates of silica. In our own tests, three new searches in place of the one, with an earlier and less thorough way of following them up, moved 102 barriers by 4 kJ/mol (6%) on average, 13 of them by over 10, and by at most 26. Converging and vibrating the structures again in a triple-zeta basis on every atom moved 21 smaller cases' barriers by 1.2 kJ/mol (1.4%) on average, and by at most 4. The forces leave out the grid's response. Adding it, on a finer grid, moved 34 structures' free energies by 0.3 kJ/mol on average (0.4% of a typical barrier), and by at most 3.", "separate_reactants": {"about": "The zero of every level is the cluster alone at 1 mol/L, and the etchant together with its waters at 1 mol/L, each in the continuum. Its metal has taken up no more water there, so the other levels include any that it then binds.", "cluster": {"centre": "Si6", "centre's_charge": 2.13, "centre's_neighbours": [{"atoms": "Si6–O5", "group": "O(Sn), which leaves", "length_ang": 1.573, "bond_order": 0.87, "charge": -1.03, "hydrogen_bonds_accepted": 0}, {"atoms": "Si6–F7", "group": "F", "length_ang": 1.59, "bond_order": 0.65, "charge": -0.57, "hydrogen_bonds_accepted": 0, "angle_from_the_leaving_atom": 112}, {"atoms": "Si6–F8", "group": "F", "length_ang": 1.59, "bond_order": 0.65, "charge": -0.57, "hydrogen_bonds_accepted": 0, "angle_from_the_leaving_atom": 113}, {"atoms": "Si6–F9", "group": "F", "length_ang": 1.591, "bond_order": 0.65, "charge": -0.57, "hydrogen_bonds_accepted": 0, "angle_from_the_leaving_atom": 113}], "highest_filled_eV": -11.741, "lowest_empty_eV": -0.347, "imaginary_modes_counted_as_real_per_cm": ["26i"]}, "etchant_with_its_waters": {"molecules": "HF + 3 H₂O", "highest_filled_eV": -11.694}}, "mechanism": "associative: the centre takes a new group, and the bond breaks afterwards", "lowest_path_found": [{"point": "the reactants' complex", "molecules": "SiSnH₇O₆F₃ + HF + H₂O", "free_energy_at_25_C_kJ_per_mol": {"ωB97M-V": -43.5, "PBE0-D3(BJ)": -32.5, "r²SCAN-D4": -51.1, "LC-ωPBE-D3(BJ)": -40.8, "ωB97M-V in C-PCM": -47.4}, "energy_without_thermal_terms_by_ωB97M-V_kJ_per_mol": -110.6, "centre": "Si6", "centre's_charge": 2.09, "centre's_neighbours": [{"atoms": "Si6–O5", "group": "O(Sn), which leaves", "length_ang": 1.567, "bond_order": 0.91, "charge": -1.04, "hydrogen_bonds_accepted": 0}, {"atoms": "Si6–F7", "group": "F", "length_ang": 1.595, "bond_order": 0.64, "charge": -0.58, "hydrogen_bonds_accepted": 0, "angle_from_the_leaving_atom": 111}, {"atoms": "Si6–F8", "group": "F", "length_ang": 1.595, "bond_order": 0.64, "charge": -0.58, "hydrogen_bonds_accepted": 0, "angle_from_the_leaving_atom": 115}, {"atoms": "Si6–F9", "group": "F", "length_ang": 1.595, "bond_order": 0.64, "charge": -0.58, "hydrogen_bonds_accepted": 0, "angle_from_the_leaving_atom": 115}]}, {"point": "saddle 1", "what": "Between the two ends of its descents, Si6–F10 forms and H17 moves from F10 to O13.", "unstable_mode_per_cm": "172i", "that_mode_mostly_changes": ["Si6–F10"], "free_energy_at_25_C_kJ_per_mol": {"ωB97M-V": -26.8, "PBE0-D3(BJ)": -10.1, "r²SCAN-D4": -34.0, "LC-ωPBE-D3(BJ)": -20.8, "ωB97M-V in C-PCM": -24.3}, "energy_without_thermal_terms_by_ωB97M-V_kJ_per_mol": -103.0, "centre": "Si6", "centre's_charge": 2.05, "centre's_neighbours": [{"atoms": "Si6–O5", "group": "O(Sn), which leaves", "length_ang": 1.583, "bond_order": 0.86, "charge": -1.04, "hydrogen_bonds_accepted": 0}, {"atoms": "Si6–F7", "group": "F", "length_ang": 1.632, "bond_order": 0.59, "charge": -0.61, "hydrogen_bonds_accepted": 0, "angle_from_the_leaving_atom": 103}, {"atoms": "Si6–F8", "group": "F", "length_ang": 1.603, "bond_order": 0.63, "charge": -0.58, "hydrogen_bonds_accepted": 0, "angle_from_the_leaving_atom": 120}, {"atoms": "Si6–F9", "group": "F", "length_ang": 1.603, "bond_order": 0.63, "charge": -0.58, "hydrogen_bonds_accepted": 0, "angle_from_the_leaving_atom": 119}, {"atoms": "Si6–F10", "group": "F", "length_ang": 2.285, "bond_order": 0.19, "charge": -0.63, "hydrogen_bonds_accepted": 2, "angle_from_the_leaving_atom": 85}], "other_changing_bonds": [{"atoms": "F10–H17", "length_ang": 1.402, "bond_order": 0.21}, {"atoms": "O13–H17", "length_ang": 1.044, "bond_order": 0.62}]}, {"point": "intermediate 1", "what": "an adduct", "molecules": "SiSnH₈O₆F₄ + H₂O", "free_energy_at_25_C_kJ_per_mol": {"ωB97M-V": -52.3, "PBE0-D3(BJ)": -31.3, "r²SCAN-D4": -53.7, "LC-ωPBE-D3(BJ)": -43.1, "ωB97M-V in C-PCM": -50.0}, "energy_without_thermal_terms_by_ωB97M-V_kJ_per_mol": -135.0, "centre": "Si6", "centre's_charge": 2.02, "centre's_neighbours": [{"atoms": "Si6–O5", "group": "O(Sn), which leaves", "length_ang": 1.624, "bond_order": 0.77, "charge": -1.05, "hydrogen_bonds_accepted": 0}, {"atoms": "Si6–F7", "group": "F", "length_ang": 1.631, "bond_order": 0.6, "charge": -0.6, "hydrogen_bonds_accepted": 0, "angle_from_the_leaving_atom": 120}, {"atoms": "Si6–F8", "group": "F", "length_ang": 1.636, "bond_order": 0.59, "charge": -0.6, "hydrogen_bonds_accepted": 0, "angle_from_the_leaving_atom": 123}, {"atoms": "Si6–F9", "group": "F", "length_ang": 1.741, "bond_order": 0.47, "charge": -0.61, "hydrogen_bonds_accepted": 1, "angle_from_the_leaving_atom": 94}, {"atoms": "Si6–F10", "group": "F", "length_ang": 1.72, "bond_order": 0.49, "charge": -0.62, "hydrogen_bonds_accepted": 1, "angle_from_the_leaving_atom": 92}]}, {"point": "saddle 2", "what": "Between the two ends of its descents, H17 moves from O11 to O5 and H21 moves from O12 to O11.", "unstable_mode_per_cm": "504i", "that_mode_mostly_changes": ["O5–H17", "O11–H17"], "free_energy_at_25_C_kJ_per_mol": {"ωB97M-V": -29.1, "PBE0-D3(BJ)": -16.1, "r²SCAN-D4": -42.0, "LC-ωPBE-D3(BJ)": -24.7, "ωB97M-V in C-PCM": -25.7}, "energy_without_thermal_terms_by_ωB97M-V_kJ_per_mol": -98.9, "centre": "Si6", "centre's_charge": 2.04, "centre's_neighbours": [{"atoms": "Si6–O5", "group": "O(Sn), which leaves", "length_ang": 1.657, "bond_order": 0.7, "charge": -0.95, "hydrogen_bonds_accepted": 1}, {"atoms": "Si6–F7", "group": "F", "length_ang": 1.686, "bond_order": 0.53, "charge": -0.64, "hydrogen_bonds_accepted": 0, "angle_from_the_leaving_atom": 91}, {"atoms": "Si6–F8", "group": "F", "length_ang": 1.634, "bond_order": 0.6, "charge": -0.6, "hydrogen_bonds_accepted": 0, "angle_from_the_leaving_atom": 121}, {"atoms": "Si6–F9", "group": "F", "length_ang": 1.723, "bond_order": 0.48, "charge": -0.61, "hydrogen_bonds_accepted": 1, "angle_from_the_leaving_atom": 93}, {"atoms": "Si6–F10", "group": "F", "length_ang": 1.634, "bond_order": 0.6, "charge": -0.6, "hydrogen_bonds_accepted": 0, "angle_from_the_leaving_atom": 120}], "other_changing_bonds": [{"atoms": "O5–H17", "length_ang": 1.286, "bond_order": 0.34}, {"atoms": "O11–H17", "length_ang": 1.152, "bond_order": 0.48}, {"atoms": "O11–H21", "length_ang": 1.026, "bond_order": 0.66}, {"atoms": "O12–H21", "length_ang": 1.573, "bond_order": 0.17}]}, {"point": "intermediate 2", "what": "an adduct", "molecules": "SiSnH₈O₆F₄ + H₂O", "free_energy_at_25_C_kJ_per_mol": {"ωB97M-V": -45.5, "PBE0-D3(BJ)": -24.8, "r²SCAN-D4": -47.7, "LC-ωPBE-D3(BJ)": -36.0, "ωB97M-V in C-PCM": -41.5}, "energy_without_thermal_terms_by_ωB97M-V_kJ_per_mol": -121.6, "centre": "Si6", "centre's_charge": 2.07, "centre's_neighbours": [{"atoms": "Si6–O5", "group": "OH(Sn), which leaves", "length_ang": 1.698, "bond_order": 0.61, "charge": -0.84, "hydrogen_bonds_accepted": 0}, {"atoms": "Si6–F7", "group": "F", "length_ang": 1.627, "bond_order": 0.61, "charge": -0.6, "hydrogen_bonds_accepted": 0, "angle_from_the_leaving_atom": 120}, {"atoms": "Si6–F8", "group": "F", "length_ang": 1.628, "bond_order": 0.61, "charge": -0.6, "hydrogen_bonds_accepted": 0, "angle_from_the_leaving_atom": 122}, {"atoms": "Si6–F9", "group": "F", "length_ang": 1.683, "bond_order": 0.52, "charge": -0.62, "hydrogen_bonds_accepted": 1, "angle_from_the_leaving_atom": 89}, {"atoms": "Si6–F10", "group": "F", "length_ang": 1.678, "bond_order": 0.54, "charge": -0.64, "hydrogen_bonds_accepted": 0, "angle_from_the_leaving_atom": 89}]}, {"point": "saddle 3", "what": "Between the two ends of its descents, Si6–O11 forms.", "unstable_mode_per_cm": "68i", "that_mode_mostly_changes": ["Si6–O11"], "free_energy_at_25_C_kJ_per_mol": {"ωB97M-V": -34.5, "PBE0-D3(BJ)": -13.2, "r²SCAN-D4": -36.3, "LC-ωPBE-D3(BJ)": -25.4, "ωB97M-V in C-PCM": -33.6}, "energy_without_thermal_terms_by_ωB97M-V_kJ_per_mol": -108.3, "centre": "Si6", "centre's_charge": 2.06, "centre's_neighbours": [{"atoms": "Si6–O5", "group": "OH(Sn), which leaves", "length_ang": 1.725, "bond_order": 0.58, "charge": -0.83, "hydrogen_bonds_accepted": 0}, {"atoms": "Si6–F7", "group": "F", "length_ang": 1.673, "bond_order": 0.55, "charge": -0.63, "hydrogen_bonds_accepted": 0, "angle_from_the_leaving_atom": 87}, {"atoms": "Si6–F8", "group": "F", "length_ang": 1.637, "bond_order": 0.6, "charge": -0.6, "hydrogen_bonds_accepted": 0, "angle_from_the_leaving_atom": 144}, {"atoms": "Si6–F9", "group": "F", "length_ang": 1.674, "bond_order": 0.53, "charge": -0.61, "hydrogen_bonds_accepted": 1, "angle_from_the_leaving_atom": 87}, {"atoms": "Si6–F10", "group": "F", "length_ang": 1.623, "bond_order": 0.6, "charge": -0.6, "hydrogen_bonds_accepted": 0, "angle_from_the_leaving_atom": 109}, {"atoms": "Si6–O11", "group": "OH₂", "length_ang": 3.006, "bond_order": 0.05, "charge": -0.71, "hydrogen_bonds_accepted": 1, "angle_from_the_leaving_atom": 72}]}, {"point": "intermediate 3", "what": "an adduct", "molecules": "SiSnH₁₀O₇F₄", "free_energy_at_25_C_kJ_per_mol": {"ωB97M-V": -58.2, "PBE0-D3(BJ)": -35.9, "r²SCAN-D4": -61.4, "LC-ωPBE-D3(BJ)": -52.3, "ωB97M-V in C-PCM": -53.9}, "energy_without_thermal_terms_by_ωB97M-V_kJ_per_mol": -142.9, "centre": "Si6", "centre's_charge": 1.99, "centre's_neighbours": [{"atoms": "Si6–O5", "group": "OH(Sn), which leaves", "length_ang": 1.819, "bond_order": 0.47, "charge": -0.84, "hydrogen_bonds_accepted": 0}, {"atoms": "Si6–F7", "group": "F", "length_ang": 1.671, "bond_order": 0.54, "charge": -0.63, "hydrogen_bonds_accepted": 0, "angle_from_the_leaving_atom": 92}, {"atoms": "Si6–F8", "group": "F", "length_ang": 1.672, "bond_order": 0.54, "charge": -0.64, "hydrogen_bonds_accepted": 0, "angle_from_the_leaving_atom": 174}, {"atoms": "Si6–F9", "group": "F", "length_ang": 1.678, "bond_order": 0.53, "charge": -0.64, "hydrogen_bonds_accepted": 0, "angle_from_the_leaving_atom": 88}, {"atoms": "Si6–F10", "group": "F", "length_ang": 1.717, "bond_order": 0.47, "charge": -0.6, "hydrogen_bonds_accepted": 1, "angle_from_the_leaving_atom": 88}, {"atoms": "Si6–O11", "group": "OH₂", "length_ang": 1.879, "bond_order": 0.41, "charge": -0.71, "hydrogen_bonds_accepted": 0, "angle_from_the_leaving_atom": 86}]}, {"point": "saddle 4", "what": "Between the two ends of its descents, Si6–O5 breaks and H17 moves from O11 to O1.", "unstable_mode_per_cm": "65i", "that_mode_mostly_changes": ["O5–Si6"], "free_energy_at_25_C_kJ_per_mol": {"ωB97M-V": -30.5, "PBE0-D3(BJ)": -8.4, "r²SCAN-D4": -33.4, "LC-ωPBE-D3(BJ)": -20.2, "ωB97M-V in C-PCM": -23.7}, "energy_without_thermal_terms_by_ωB97M-V_kJ_per_mol": -111.1, "centre": "Si6", "centre's_charge": 2.04, "centre's_neighbours": [{"atoms": "Si6–O5", "group": "OH(Sn), which leaves", "length_ang": 2.816, "bond_order": 0.08, "charge": -0.91, "hydrogen_bonds_accepted": 0}, {"atoms": "Si6–F7", "group": "F", "length_ang": 1.707, "bond_order": 0.49, "charge": -0.6, "hydrogen_bonds_accepted": 1, "angle_from_the_leaving_atom": 85}, {"atoms": "Si6–F8", "group": "F", "length_ang": 1.63, "bond_order": 0.59, "charge": -0.61, "hydrogen_bonds_accepted": 0, "angle_from_the_leaving_atom": 176}, {"atoms": "Si6–F9", "group": "F", "length_ang": 1.676, "bond_order": 0.54, "charge": -0.63, "hydrogen_bonds_accepted": 0, "angle_from_the_leaving_atom": 85}, {"atoms": "Si6–F10", "group": "F", "length_ang": 1.647, "bond_order": 0.58, "charge": -0.61, "hydrogen_bonds_accepted": 0, "angle_from_the_leaving_atom": 72}, {"atoms": "Si6–O11", "group": "OH", "length_ang": 1.696, "bond_order": 0.64, "charge": -0.86, "hydrogen_bonds_accepted": 1, "angle_from_the_leaving_atom": 76}], "other_changing_bonds": [{"atoms": "O1–H17", "length_ang": 1.021, "bond_order": 0.66}, {"atoms": "O11–H17", "length_ang": 1.556, "bond_order": 0.16}]}, {"point": "the products' complex", "molecules": "SnH₉O₆⁺ + SiHOF₄⁻", "free_energy_at_25_C_kJ_per_mol": {"ωB97M-V": -51.7, "PBE0-D3(BJ)": -33.1, "r²SCAN-D4": -54.6, "LC-ωPBE-D3(BJ)": -43.4, "ωB97M-V in C-PCM": -42.3}, "energy_without_thermal_terms_by_ωB97M-V_kJ_per_mol": -127.1, "centre": "Si6", "centre's_charge": 2.06, "centre's_neighbours": [{"atoms": "Si6–O5", "group": "OH(Sn), which leaves", "length_ang": 3.776, "bond_order": 0, "charge": -0.93, "hydrogen_bonds_accepted": 0}, {"atoms": "Si6–F7", "group": "F", "length_ang": 1.637, "bond_order": 0.59, "charge": -0.59, "hydrogen_bonds_accepted": 1}, {"atoms": "Si6–F8", "group": "F", "length_ang": 1.628, "bond_order": 0.61, "charge": -0.6, "hydrogen_bonds_accepted": 0}, {"atoms": "Si6–F9", "group": "F", "length_ang": 1.679, "bond_order": 0.54, "charge": -0.64, "hydrogen_bonds_accepted": 0}, {"atoms": "Si6–F10", "group": "F", "length_ang": 1.713, "bond_order": 0.48, "charge": -0.6, "hydrogen_bonds_accepted": 1}, {"atoms": "Si6–O11", "group": "OH", "length_ang": 1.669, "bond_order": 0.68, "charge": -0.87, "hydrogen_bonds_accepted": 1}], "imaginary_modes_counted_as_real_per_cm": ["17i"]}], "barrier": {"at_25_C_kJ_per_mol": {"ωB97M-V": 27.7, "PBE0-D3(BJ)": 27.5, "r²SCAN-D4": 28.1, "LC-ωPBE-D3(BJ)": 32.1, "ωB97M-V in C-PCM": 30.2}, "range_over_the_methods_kJ_per_mol": 4.6, "that_range_as_percent_of_ωB97M-V's_barrier": 17, "by_ωB97M-V_it_runs": "from intermediate 3 to saddle 4", "its_parts_by_ωB97M-V_kJ_per_mol": {"energy_in_a_vacuum": 31.4, "the_continuum": 0.4, "zero_point_energy": -2.6, "thermal_enthalpy": 0.2, "minus_T_times_entropy": -1.8}, "the_same_rise_by_the_structures'_B3LYP-D4_kJ_per_mol": 27.8}, "rates": [{"celsius": 25, "barrier_by_ωB97M-V_kJ_per_mol": 27.7, "log10_of_the_rate_per_second_with_1_mol_per_L_of_etchant": {"ωB97M-V": 7.9, "PBE0-D3(BJ)": 8.0, "r²SCAN-D4": 7.9, "LC-ωPBE-D3(BJ)": 7.2, "ωB97M-V in C-PCM": 7.5}}, {"celsius": 80, "barrier_by_ωB97M-V_kJ_per_mol": 27.7, "log10_of_the_rate_per_second_with_1_mol_per_L_of_etchant": {"ωB97M-V": 8.8, "PBE0-D3(BJ)": 8.8, "r²SCAN-D4": 8.7, "LC-ωPBE-D3(BJ)": 8.1, "ωB97M-V in C-PCM": 8.4}}], "net_reaction": {"about": "That bond's reaction with the neutral reagent, between separate molecules in the continuum with no explicit water, each at 1 mol/L but for water, which is pure. Against eight measured equilibria, ωB97M-V's net reactions are 28 kJ/mol (109%) too favourable for the four in which HF replaces a borate's OH, and 6 (47%) off on average for the rest. Against the NBS tables (Wagman et al., J. Phys. Chem. Ref. Data 11, Suppl. 2, 1982), ωB97M-V in SMD hydrates a lone HF 14 kJ/mol (43%) too weakly, and a water 4 kJ/mol (16%) too strongly, which by itself makes the side with HF too high.", "smiles": "F + [OH][Sn]([OH])([OH])[O][Si](F)(F)F >> F[Si](F)(F)F + [OH][Sn]([OH])([OH])[OH]", "free_energy_at_25_C_kJ_per_mol": {"ωB97M-V": -10.5, "PBE0-D3(BJ)": -10.0, "r²SCAN-D4": -16.0, "LC-ωPBE-D3(BJ)": -6.0, "CCSD(T)": -12.8, "ωB97M-V in C-PCM": -9.4}, "energy_without_thermal_terms_by_ωB97M-V_kJ_per_mol": 2.0}, "other_saddles_or_held_points": {"about": "These are the structures' own B3LYP-D4 energies, with no thermal terms, above the reactants' complex. None is on the paths above.", "list": [{"between": ["the products' complex", "an adduct"], "is_a_saddle": true, "energy_kJ_per_mol": 14.1, "changing_bonds_ang": ["O–Si 2.84"]}, {"between": ["intermediate 3", "an adduct"], "is_a_saddle": true, "energy_kJ_per_mol": 35.1, "changing_bonds_ang": ["O–H 2.74"]}, {"between": ["intermediate 3", "an adduct"], "is_a_saddle": true, "energy_kJ_per_mol": 35.1, "changing_bonds_ang": ["O–H 1.36", "Si–F 2.52", "F–H 1.03", "O–H 1.53", "O–H 1.02"]}, {"between": ["an adduct", "an adduct"], "is_a_saddle": true, "energy_kJ_per_mol": 35.4, "changing_bonds_ang": ["O–H 1.40", "Si–F 2.77", "F–H 1.02"]}]}, "starts_in_the_search": 10742, "series": ["SiF₃ bound to a metal through O, in which what changes is the group that leaves", "SiF₃–OSn(OH)₃ with each etchant"], "structures_ang": {"the separate cluster": ["O 2.213 0.956 -1.183", "Sn 0.502 0.003 -1.011", "O 0.722 -1.949 -1.141", "O -1.029 0.568 -2.116", "O 0.092 0.441 0.887", "Si -0.738 0.092 2.177", "F -1.473 1.366 2.779", "F 0.172 -0.476 3.351", "F -1.869 -0.999 1.928", "H 2.603 0.844 -2.068", "H -0.103 -2.384 -1.420", "H -1.092 1.538 -2.183"], "the reactants' complex": ["O 1.329 -2.268 1.318", "Sn 0.196 -1.189 0.055", "O -0.746 -2.756 -0.781", "O -1.356 -1.091 1.714", "O 0.744 0.631 0.812", "Si 0.244 1.659 1.884", "F 1.099 3.005 1.838", "F 0.356 1.155 3.393", "F -1.270 2.131 1.710", "F 1.919 1.342 -2.303", "O -0.603 2.199 -1.958", "O -1.371 -0.029 -0.918", "O 1.550 -0.844 -1.462", "H 1.934 -1.699 1.821", "H -0.397 -3.588 -0.423", "H -1.296 -1.818 2.358", "H 1.756 0.356 -1.932", "H -2.285 -1.054 1.427", "H -1.092 0.867 -1.326", "H 0.360 2.036 -2.093", "H -1.871 -0.516 -1.595", "H -0.660 2.950 -1.346", "H 1.461 -1.478 -2.192"], "saddle 1": ["O 0.881 -2.618 0.929", "Sn -0.307 -1.254 0.060", "O -1.375 -2.566 -1.011", "O -1.799 -1.384 1.701", "O 0.386 0.330 1.096", "Si 1.546 1.368 1.380", "F 1.541 1.478 3.009", "F 3.077 0.925 1.208", "F 1.298 2.923 1.078", "F 1.783 1.450 -0.891", "O -0.555 2.324 -1.656", "O -1.685 0.184 -0.804", "O 1.086 -0.794 -1.521", "H 1.502 -2.203 1.548", "H -1.061 -3.470 -0.849", "H -2.718 -1.551 1.422", "H 1.448 0.172 -1.358", "H -1.826 -0.606 2.287", "H -1.273 1.063 -1.145", "H 0.380 2.124 -1.382", "H -2.228 -0.179 -1.525", "H -0.814 3.113 -1.157", "H 0.714 -0.829 -2.420"], "intermediate 1": ["O -1.609 1.595 -0.327", "Sn 0.548 1.155 -0.190", "O 1.029 2.202 -1.828", "O 2.571 0.342 0.124", "O 0.062 -0.560 -1.069", "Si 0.313 -2.161 -0.973", "F 0.490 -3.038 -2.336", "F 0.403 -2.959 0.453", "F 2.045 -1.996 -0.909", "F -1.374 -2.499 -1.000", "O -2.481 -0.696 0.758", "O -0.033 0.050 1.675", "O 0.883 2.622 1.125", "H -2.145 0.831 0.032", "H 0.920 1.664 -2.629", "H 2.592 -0.599 -0.196", "H -3.319 -0.930 1.184", "H 2.896 0.347 1.042", "H -1.899 2.395 0.145", "H 0.020 0.577 2.491", "H -0.961 -0.298 1.613", "H -2.271 -1.415 0.124", "H 1.322 3.371 0.691"], "saddle 2": ["O -1.550 -2.360 -1.455", "Sn -0.362 -0.764 -0.405", "O -0.434 0.104 -2.211", "O -2.393 0.117 -0.035", "O 0.622 0.864 0.499", "Si 0.310 2.079 1.582", "F 1.887 2.660 1.445", "F 0.534 1.859 3.185", "F -1.320 1.569 1.803", "F -0.264 3.520 1.068", "O 2.869 0.312 -0.196", "O 1.424 -1.689 -0.801", "O -0.674 -1.797 1.280", "H -1.415 -2.420 -2.418", "H -0.303 1.062 -2.128", "H -2.269 0.788 0.681", "H 1.855 0.722 0.165", "H -2.753 0.590 -0.806", "H -1.427 -3.260 -1.105", "H 1.572 -2.448 -0.214", "H 2.518 -0.589 -0.538", "H 3.172 0.824 -0.966", "H -1.599 -1.743 1.570"], "intermediate 2": ["O -1.563 -1.584 0.440", "Sn 0.320 -0.925 0.607", "O 0.330 -0.616 2.594", "O 0.257 -1.404 -1.581", "O -0.307 1.085 -0.015", "Si -0.031 2.661 0.552", "F -1.030 3.330 1.650", "F 1.235 3.549 0.044", "F 0.913 2.017 1.788", "F -0.974 3.256 -0.702", "O -1.535 0.493 -2.303", "O 0.890 -3.067 0.915", "O 2.239 -0.563 0.158", "H -2.047 -1.380 1.257", "H 0.592 0.307 2.757", "H 1.111 -1.265 -2.024", "H -1.416 1.075 -3.072", "H -0.402 -0.834 -2.058", "H 1.760 -3.326 0.564", "H -0.854 1.025 -0.851", "H 0.250 -3.723 0.584", "H -2.483 0.286 -2.274", "H 2.744 -0.398 0.971"], "saddle 3": ["O 1.700 -1.694 -0.096", "Sn 1.433 0.292 -0.075", "O 0.429 0.200 -2.013", "O 3.247 0.718 -0.832", "O -0.508 -0.447 0.760", "Si -2.156 0.004 0.993", "F -2.452 -1.583 1.429", "F -3.624 0.059 0.271", "F -1.782 1.467 0.269", "F -2.323 0.616 2.487", "O -1.851 -1.025 -1.814", "O 0.882 2.177 0.273", "O 2.161 0.252 2.048", "H -1.772 -1.988 -1.907", "H 0.289 1.066 -2.434", "H 2.077 -0.602 2.507", "H 2.586 -1.911 -0.427", "H 3.363 1.675 -0.947", "H -0.471 -0.270 -1.999", "H -0.090 2.222 0.325", "H -0.351 -1.380 0.986", "H -2.549 -0.766 -2.437", "H 1.764 0.921 2.634"], "intermediate 3": ["O 2.173 0.477 1.538", "Sn -0.003 0.040 1.373", "O 0.636 -1.654 0.446", "O -2.091 -0.295 0.782", "O 0.159 0.893 -0.603", "Si -0.240 0.489 -2.331", "F -1.026 1.947 -2.554", "F -0.550 -0.057 -3.881", "F 1.242 1.141 -2.774", "F -1.687 -0.241 -1.766", "O 0.618 -1.154 -2.023", "O -0.211 -0.904 3.133", "O -0.347 1.875 2.097", "H 2.425 1.107 2.237", "H 0.174 -2.449 0.758", "H -2.141 -0.332 -0.211", "H 2.754 -0.298 1.636", "H -2.491 -1.114 1.123", "H 0.289 -1.887 -2.570", "H 0.746 1.666 -0.574", "H -0.553 -0.300 3.812", "H 0.634 -1.467 -1.037", "H -0.511 2.515 1.387"], "saddle 4": ["O 1.678 0.145 0.256", "Sn 0.308 -0.311 -1.369", "O -0.411 -1.782 0.146", "O 1.730 -2.018 -1.620", "O -0.847 1.120 -0.548", "Si -1.234 1.364 2.230", "F -0.973 -0.323 2.259", "F -1.569 1.455 3.823", "F -1.446 2.997 1.917", "F -2.691 1.063 1.524", "O 0.443 1.527 2.041", "O -0.867 -1.217 -2.721", "O 1.472 0.688 -2.659", "H 2.153 -0.609 0.646", "H -1.182 -2.291 -0.161", "H 1.361 -2.910 -1.490", "H 1.229 0.660 1.015", "H 2.188 -2.031 -2.480", "H 0.724 2.444 1.902", "H -1.778 0.998 -0.791", "H -1.760 -0.838 -2.709", "H -0.682 -1.328 0.985", "H 2.154 1.199 -2.195"], "the products' complex": ["O -2.376 -0.270 -2.256", "Sn -0.570 -0.958 -1.117", "O -1.606 -0.004 0.621", "O 1.029 -1.478 0.279", "O 0.263 0.817 -1.491", "Si 1.503 1.974 1.883", "F 0.634 2.777 0.751", "F 1.536 2.596 3.387", "F 2.881 2.840 1.470", "F 0.083 1.113 2.305", "O 2.218 0.514 1.503", "O -1.647 -2.533 -0.509", "O 0.237 -1.882 -2.707", "H -3.224 -0.645 -1.955", "H -2.172 -0.624 1.113", "H 1.471 -0.719 0.776", "H -2.500 0.695 -2.292", "H 0.787 -2.153 0.937", "H 3.133 0.576 1.188", "H 0.079 1.491 -0.816", "H -1.556 -3.268 -1.137", "H -1.001 0.417 1.285", "H 0.797 -1.275 -3.217"]}, "run_times": ["search by a learned potential (OrbMol-v2) plus a model of solvation, 6 runs (11 to 23 atoms): 83 to 1,863 s each on 16 vCPUs (AMD EPYC).", "convergence of saddles, with the descents to their ends, by B3LYP-D4 in C-PCM water, in PySCF, 9 runs (23 atoms): 497 to 2,235 s each on 8 vCPUs (AMD EPYC, Intel Xeon).", "relaxation of the lowest candidates by B3LYP-D4 in C-PCM water, in PySCF, 7 runs (12 to 23 atoms): 391 to 902 s each on 8 vCPUs (AMD EPYC, Intel Xeon).", "vibrations by B3LYP-D4 in C-PCM water, in PySCF, 10 runs (12 to 23 atoms): 145 to 1,436 s each on 16 vCPUs (AMD EPYC, Intel Xeon).", "def2-TZVPD single points in PySCF, in four functionals in SMD water, and in ωB97M-V also in C-PCM and a vacuum, 13 runs (23 atoms): 417 to 820 s each on 8 vCPUs (AMD EPYC, Intel Xeon).", "relaxation of the lowest candidates by B3LYP-D4 in C-PCM water, in PySCF, 8 runs (2 to 11 atoms): 12 to 117 s each on 4 vCPUs (AMD EPYC, Intel Xeon).", "vibrations by B3LYP-D4 in C-PCM water, in PySCF, 5 runs (2 to 11 atoms): 7 to 149 s each on 4 vCPUs (AMD EPYC, Intel Xeon).", "def2-TZVPD single points in PySCF, in four functionals in SMD water, and in ωB97M-V also in C-PCM and a vacuum, 6 runs (2 to 12 atoms): 11 to 291 s each on 4 vCPUs (AMD EPYC, Intel Xeon).", "search by a learned potential (OrbMol-v2) plus a model of solvation, 3 runs (2 to 9 atoms): 11 to 143 s each on 4 vCPUs (AMD EPYC, Intel Xeon)."]}